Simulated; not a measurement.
{"material": "amorphous Sb₂₇Ge₇Te₆₆", "nominal_atomic_percent": {"Ge": 7.0, "Sb": 27.0, "Te": 66.0}, "how_its_cells_were_made": "A learned potential (a NEP) cooled 6 melts of about 100 atoms (starting temperature 1200 K) at 0.7 to 2.1 K/ps, under 0.3 GPa, and another, PET-MAD, annealed them. VASP, in r²SCAN+rVV10 without spin, then relaxed each glass's atoms and volume at 0 K. The melts were cooled under a load, which was chosen to bring six trial glasses near their measured densities. So fast a quench leaves more disorder than a real glass has, and the composition may really crystallise or unmix.", "cell": "Number 2 of 6. One cell's values scatter about the glass's.", "atoms_in_the_cell": {"Ge": 7, "Sb": 28, "Te": 68}, "structure": {"method": "A learned potential's quench, last relaxed in r²SCAN+rVV10 by our DFT code.", "cubic_cell_side_angstrom": 15.361, "positions_angstrom": {"Ge": [[14.22, 2.65, 8.14], [2.68, 12.02, 9.39], [5.21, 0.18, 1.0], [1.65, 5.51, 8.54], [0.33, 15.18, 2.77], [11.5, 10.75, 8.67], [10.43, 4.23, 15.0]], "Sb": [[2.49, 2.58, 3.31], [8.62, 7.79, 8.77], [2.8, 1.68, 8.62], [12.73, 6.46, 8.63], [9.92, 3.36, 8.14], [12.47, 1.08, 0.59], [14.95, 8.31, 2.75], [10.06, 9.62, 2.99], [6.89, 0.85, 9.26], [5.49, 4.81, 8.6], [5.87, 11.89, 1.86], [2.93, 13.48, 13.66], [1.47, 6.69, 4.24], [14.15, 13.67, 9.48], [1.92, 4.83, 12.4], [6.83, 3.62, 13.28], [3.78, 6.22, 0.86], [12.81, 12.0, 2.31], [10.48, 5.61, 11.85], [7.15, 13.84, 13.36], [7.83, 6.11, 2.08], [7.17, 0.53, 5.2], [11.37, 0.04, 5.23], [14.75, 8.09, 13.03], [4.47, 8.78, 8.88], [11.81, 13.49, 13.08], [7.45, 11.77, 8.6], [0.24, 9.31, 9.09]], "Te": [[0.92, 2.8, 10.43], [10.34, 5.95, 6.96], [5.16, 15.29, 7.16], [3.88, 3.94, 14.51], [5.12, 0.65, 13.77], [12.46, 12.91, 7.26], [3.59, 13.64, 1.88], [1.78, 1.15, 0.99], [12.86, 7.48, 4.5], [0.29, 0.53, 6.9], [2.09, 7.55, 13.84], [12.06, 2.58, 6.28], [5.11, 11.73, 13.56], [9.74, 1.31, 3.12], [4.07, 6.25, 10.55], [2.0, 15.0, 4.82], [9.9, 12.62, 9.95], [13.19, 8.91, 6.92], [2.51, 9.91, 10.93], [1.33, 5.0, 1.94], [4.44, 11.47, 7.52], [1.99, 7.98, 7.24], [12.41, 10.51, 15.25], [2.6, 10.9, 3.43], [7.44, 3.23, 6.12], [9.79, 0.37, 14.1], [0.09, 10.5, 4.46], [5.21, 2.4, 2.54], [3.86, 8.14, 3.67], [14.38, 15.25, 14.24], [15.22, 13.04, 1.31], [0.65, 11.97, 7.78], [13.42, 1.93, 12.52], [9.1, 2.14, 12.03], [12.17, 3.85, 10.1], [9.66, 9.97, 0.11], [4.88, 2.41, 10.56], [6.26, 7.2, 7.0], [11.72, 4.52, 2.06], [15.18, 6.61, 10.7], [7.75, 8.41, 3.85], [2.18, 9.74, 0.53], [9.44, 9.94, 7.01], [9.31, 12.19, 3.98], [6.58, 7.77, 0.05], [9.5, 11.68, 12.53], [10.56, 6.8, 0.85], [11.1, 14.09, 1.5], [6.94, 9.73, 10.49], [13.43, 5.99, 14.37], [13.55, 11.62, 11.31], [11.14, 8.11, 10.75], [3.22, 3.96, 6.84], [9.48, 3.94, 4.05], [7.46, 14.12, 1.19], [11.92, 15.31, 10.89], [8.18, 4.93, 10.27], [13.79, 1.47, 3.27], [5.14, 5.46, 3.4], [2.27, 14.13, 10.9], [6.17, 13.82, 10.57], [7.42, 6.51, 13.0], [7.99, 3.35, 0.49], [15.14, 3.81, 14.27], [14.78, 4.92, 6.9], [6.64, 12.13, 4.62], [0.93, 11.3, 13.96], [9.13, 14.78, 6.91]]}}, "density": {"method": "The volume that VASP's r²SCAN+rVV10 gave after the learned potential's quench.", "known_error": "It was about 4% under the measured density in 32 chalcogenide glasses and films.", "g_per_cm3": 5.77}, "thermal_conductivity": {"method": "Calculated by the harmonic theory of Allen and Feldman, in r²SCAN+rVV10 without spin, by our plane-wave PAW DFT code. That relaxed the cell's atoms again at its volume, to 0.003 eV/Å, and found its force constants by perturbation theory, at 300 eV and Γ. They were interpolated to 4×4×4 wavevectors. The long-ranged forces of the Born charges are left out in this cell, and the levels there are smeared by 0.05 eV. A mode's diffusivity sums its couplings to the others by the heat flux, and we gave that sum's delta function a Gaussian's standard deviation of 0.26 meV, which is four spacings of the lower half of the modes. The modes have Bose–Einstein statistics, and the structure is frozen at every temperature. Anharmonicity, the long free paths of sound waves, any electrons' heat and a film's interfaces are left out.", "known_error": "It usually reads low, and it failed its check on changes. For about 35 chalcogenide glasses and films at room temperature, it gave a median of about 0.75 of the measured value, and 0.6 to 1.15 for eight in ten. Most bulk selenides read about 0.7, as did Ge₂Sb₂Te₅, the best-measured film, while one laboratory's films and two Te-rich glasses mostly read high. It followed the changes among bulk Ge–Ga–Se glasses, but among like tellurides it did worse than assuming none. Other temperatures are unchecked, and many such glasses soften or crystallise below 600 K.", "at_300_k_w_per_m_k": 0.149, "along_x_y_and_z_at_300_k_w_per_m_k": [0.168, 0.153, 0.126], "by_temperature_w_per_m_k": {"100 K": 0.139, "150 K": 0.145, "200 K": 0.147, "250 K": 0.148, "300 K": 0.149, "400 K": 0.15, "500 K": 0.15, "600 K": 0.15}, "notes_on_the_results": {"cautions": ["Its response to a field was very uneven, or off by over 10% by the program's estimate, so it was run again without the field."]}}, "notes_on_the_results": {"remarks": ["4 of the 6 melts showed Bragg peaks at first, and ended amorphous only when cooled again, faster."]}, "run_times": ["r²SCAN+rVV10 relaxation, perturbation theory with a field and Allen–Feldman sums in our DFT code (103 atoms): 3,358 s on 16 vCPUs (AMD EPYC).", "r²SCAN+rVV10 relaxation, perturbation theory and Allen–Feldman sums in our DFT code (103 atoms): 2,732 s on 16 vCPUs (AMD EPYC)."]}